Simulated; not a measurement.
{"formula": "Ba3NCl3", "space_group": "C2/m", "property": "electric field gradients and quadrupole couplings", "method": {"name": "r²SCAN+rVV10", "program": "dft", "known_error": "In our tests on 74 crystals, 83 quadrupole couplings of various elements lay typically 10% from the measured ones, and within 25% four times in five, though small ones can be far off."}, "notes": ["The gradients are for atoms at rest. Vzz is the tensor's principal value of largest size. A coupling is the size of eQVzz/h, for the isotope's tabulated quadrupole moment Q (Stone, IAEA, INDC(NDS)-0833, 2021). A site's number counts its element's sites in the structure's order.", "The remaining notes are on the crystal's structure and ground state.", "The gap in r²SCAN+rVV10 is typically 20 to 30% too narrow, by our tests."], "caution": "Some of these results are doubtful; see the notes after them.", "values": {"sites": {"Ba1": {"Vzz_1e21_V_per_m2": 24.7, "asymmetry": 0.48, "isotope": "137Ba", "quadrupole_coupling_size_MHz": 141, "highest_NQR_line_MHz": 73.1}, "Ba2": {"Vzz_1e21_V_per_m2": -17.1, "asymmetry": 0.01, "isotope": "137Ba", "quadrupole_coupling_size_MHz": 97.3, "highest_NQR_line_MHz": 48.7}, "N": {"Vzz_1e21_V_per_m2": 1.66, "asymmetry": 0.33, "isotope": "14N", "quadrupole_coupling_size_MHz": 0.821, "highest_NQR_line_MHz": 0.683}, "Cl1": {"Vzz_1e21_V_per_m2": 1.64, "asymmetry": 0.15, "Vzz_axis": "towards a neighbouring Ba", "isotope": "35Cl", "quadrupole_coupling_size_MHz": 3.25, "highest_NQR_line_MHz": 1.63}, "Cl2": {"Vzz_1e21_V_per_m2": -1.86, "asymmetry": 0.89, "Vzz_axis": "along b", "isotope": "35Cl", "quadrupole_coupling_size_MHz": 3.68, "highest_NQR_line_MHz": 2.06}, "Cl3": {"Vzz_1e21_V_per_m2": -4.03, "asymmetry": 0.74, "Vzz_axis": "towards a neighbouring Cl", "isotope": "35Cl", "quadrupole_coupling_size_MHz": 7.96, "highest_NQR_line_MHz": 4.33}}}, "structure": {"cell": {"a": 8.754, "b": 13.369, "c": 7.772, "beta": 100.71}, "sites": [["Ba", "4i", 0.1041, 0, 0.3163], ["Ba", "8j", 0.1962, 0.3539, 0.226], ["N", "4i", 0.1806, 0, 0.6468], ["Cl", "4g", 0, 0.1669, 0], ["Cl", "4h", 0, 0.2512, 0.5], ["Cl", "4i", 0.391, 0, 0.1411]], "relaxed_in": "r²SCAN+rVV10", "starting_structure": "a calculated one from the Alexandria database"}, "ground_state": {"method": "r²SCAN+rVV10", "program": "dft", "energy_above_hull_meV_per_atom": 56, "magnetic_order": "none"}, "notes_on_the_results": {"notes": ["By Löwdin's projections, Cl1's p orbital along the axis of Vzz holds 1.83 electrons, and the two across it 1.84 each on average; Cl2's p orbital along the axis of Vzz holds 1.85 electrons, and the two across it 1.83 each on average; Cl3's p orbital along the axis of Vzz holds 1.84 electrons, and the two across it 1.82 each on average. These counts move charge from anions to cations, so they compare only between sites with like neighbours, and to about 0.03 electron. In our tests an imbalance of under 0.2 electron followed the gradient poorly.", "Where the asymmetry is near 1, Vzz's sign and axis say little."]}, "run_times": {"this_property": ["r²SCAN+rVV10 single point with electric field gradients (14 atoms, 96 k-points): 19 s on 16 vCPUs (Intel Xeon).", "r²SCAN+rVV10 single point (14 atoms, 96 k-points): 18 s on 16 vCPUs (Intel Xeon).", "Together these used 9.9 vCPU-minutes."]}}